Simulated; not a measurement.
{"formula": "C11H8FNO", "space_group": "P-1", "property": "band gap", "method": {"name": "HSE06, without phonons or spin–orbit coupling, but for the values that name the coupling", "program": "dft", "known_error": ""}, "notes": ["HSE06's band edges were sought on its k-mesh, at points where the ground state's bands lie at or near their edges, and where its own levels pointed to a narrower gap. So a place that symmetry doesn't fix is usually taken from those bands, and is only rough.", "Coordinates of k are in the reciprocal axes of the conventional cell."], "values": {"band_gap_eV": 3.41, "gap_type": "indirect", "valence_top_at": "Γ", "conduction_bottom_at": "near k = (0.45, −0.64, 0.31)", "least_direct_gap_eV": 3.51, "least_direct_gap_at": "near k = (0, −0.28, 0.4)", "band_gap_with_spin_orbit_eV": 3.41}, "structure": {"cell": {"a": 3.699, "b": 10.634, "c": 10.818, "alpha": 100.02, "beta": 95.02, "gamma": 99.68}, "sites": [["C", "2i", 0.0194, 0.3723, 0.3689], ["C", "2i", 0.0597, 0.8101, 0.5303], ["C", "2i", 0.0905, 0.3193, 0.4748], ["C", "2i", 0.126, 0.8272, 0.0158], ["C", "2i", 0.1414, 0.8458, 0.1474], ["C", "2i", 0.1913, 0.7037, 0.7403], ["C", "2i", 0.2763, 0.888, 0.6354], ["C", "2i", 0.244, 0.7101, 0.9743], ["C", "2i", 0.2691, 0.6412, 0.85], ["C", "2i", 0.268, 0.74, 0.1836], ["C", "2i", 0.3376, 0.8338, 0.7413], ["H", "2i", 0.0314, 0.8889, 0.9557], ["H", "2i", 0.0575, 0.9237, 0.2096], ["H", "2i", 0.1332, 0.4729, 0.3685], ["H", "2i", 0.2575, 0.3759, 0.56], ["H", "2i", 0.3182, 0.7169, 0.276], ["H", "2i", 0.393, 0.988, 0.6338], ["H", "2i", 0.4342, 0.578, 0.0831], ["H", "2i", 0.5071, 0.8931, 0.8246], ["O", "2i", 0.3486, 0.531, 0.8311], ["N", "2i", 0.325, 0.6596, 0.0798], ["F", "2i", 0.0086, 0.1373, 0.5725]], "relaxed_in": "r²SCAN+rVV10", "starting_structure": "a measured one from the Crystallography Open Database"}, "ground_state": {"method": "r²SCAN+rVV10", "program": "dft", "energy_above_hull_meV_per_atom": 262, "band_gap_eV": 2.73, "magnetic_order": "none"}, "notes_on_the_results": {"notes": ["Spin–orbit coupling doesn't change the gap in r²SCAN on this structure, and so is taken not to change HSE06's.", "The remaining notes are on the crystal's structure and ground state.", "Its volume ends 9% smaller than in the measured structure from which it began. The calculation leaves out thermal and zero-point expansion."]}, "run_times": {"this_property": ["HSE06 single point with band energies (44 atoms, 24 k-points, bands at 6 k-points): 30 s on 16 vCPUs (AMD EPYC).", "r²SCAN single point, 2 runs (44 atoms): 7 s (24 k-points) and 16 s (108 k-points) on 16 vCPUs (AMD EPYC).", "r²SCAN single point with band energies, 2 runs (44 atoms, 24 k-points): 12 s (bands at 45 k-points) and 17 s (bands at 99 k-points) on 16 vCPUs (AMD EPYC).", "r²SCAN+SOC single point with band energies (44 atoms, 24 k-points, with a search for the band edges over many further k-points): 20 s on 16 vCPUs (AMD EPYC).", "Together these used 27 vCPU-minutes.", "Of these, the runs added for a study of the band edges with spin–orbit coupling (methods run: r²SCAN, r²SCAN+SOC) used 19 vCPU-minutes.", "A calculation may also rest on runs that weren't added for it."]}}